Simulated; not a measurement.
{"formula": "AgCu2SbSe4", "space_group": "I-42m", "property": "Seebeck coefficient against doping and temperature", "of": {"carriers": "electrons"}, "method": {"name": "Boltzmann equation at a constant relaxation time, on HSE06's bands with spin–orbit coupling", "program": "The DFT code and BoltzTraP2 26.3.1", "known_error": "In our tests on five undoped semimetals at 300 K, it had the wrong sign in two, and missed the measured coefficients by 8 to 79 μV/K, while it gave another, Fe₂VAl, a false gap of about 1 eV. In later tests with the DFT code on ScAs and WSi₂, whose bands overlap by over 1 eV, it had the right signs, and missed their small coefficients by up to 7 μV/K. In our tests on 16 doped crystals with gaps under 1 eV in r²SCAN, it missed 66 measured coefficients by 20 μV/K in the median, and nine in ten by under 70. Our tests had bands that were fitted to HSE06's levels at fewer k-points."}, "notes": ["The undoped values hang on the gap, and the coefficient above all on the assumption that electrons and holes have the same relaxation time. At 300 K they hold only for a perfect crystal, since a real one's defects can outnumber so few carriers.", "Each mass is that of one parabolic band with as many electrons and the same conductivity or Seebeck coefficient. Those are of the electrons alone, and count the undoped crystal's own among them.", "The values without an axis are for grains of all orientations side by side.", "While one sign of carrier conducts, the coefficient depends on how the relaxation time changes with energy, and not on its length. The second set of values has scattering in proportion to the density of states, which in doped crystals missed measurements by more, nearly always falling short, and sometimes had the wrong sign.", "Doping only moves the Fermi level in the static crystal's bands, which is crude at 10²¹ per cm³. Phonon drag and polarons are left out, and whether the crystal can be so doped or so heated isn't calculated.", "The remaining notes are on the crystal's structure and ground state.", "r²SCAN puts Cu's and Ag's filled d levels too high, so such a compound's gap is typically 0.6 to 1.1 eV too narrow, and can close."], "caution": "Some of these results are doubtful; see the notes after them.", "structure": {"cell": {"a": 5.849, "c": 11.297}, "sites": [["Ag", "2a", 0, 0, 0], ["Cu", "4d", 0, 0.5, 0.25], ["Sb", "2b", 0, 0, 0.5], ["Se", "8i", 0.245, 0.245, 0.3594]], "relaxed_in": "r²SCAN", "starting_structure": "a calculated one from the Alexandria database"}, "values": {"net_doping_per_cm3": [1e+18, 1e+19, 1e+20, 1e+21], "seebeck_coefficient_microvolt_per_K": {"300 K": [-157, -68, -64, null], "600 K": [-227, -164, -116, null], "900 K": [-117, -204, -162, null]}, "seebeck_coefficient_with_scattering_by_density_of_states_microvolt_per_K": {"300 K": [-92, 6, 25, null], "600 K": [-162, -32, 59, null], "900 K": [-139, -89, 31, null]}, "seebeck_coefficient_by_axis_microvolt_per_K": {"a": {"300 K": [-157, -70, -68, null], "600 K": [-230, -171, -124, null], "900 K": [-125, -215, -174, null]}, "c": {"300 K": [-156, -66, -56, null], "600 K": [-222, -154, -98, null], "900 K": [-101, -183, -137, null]}}, "conductivity_over_relaxation_time_1e18_per_ohm_m_s": {"300 K": [0.34, 2.1, 9.0, null], "600 K": [0.31, 1.6, 7.9, null], "900 K": [0.82, 1.3, 6.5, null]}, "conductivity_over_relaxation_time_by_axis_1e18_per_ohm_m_s": {"a": {"300 K": [0.32, 2.0, 9.0, null], "600 K": [0.29, 1.5, 8.0, null], "900 K": [0.79, 1.3, 6.7, null]}, "c": {"300 K": [0.39, 2.4, 9.1, null], "600 K": [0.35, 1.8, 7.8, null], "900 K": [0.87, 1.4, 6.1, null]}}, "undoped_seebeck_coefficient_microvolt_per_K": {"300 K": -358, "600 K": -172, "900 K": -95}, "undoped_seebeck_coefficient_with_scattering_by_density_of_states_microvolt_per_K": {"300 K": -440, "600 K": -211, "900 K": -146}, "undoped_seebeck_coefficient_by_axis_microvolt_per_K": {"a": {"300 K": -355, "600 K": -172, "900 K": -103}, "c": {"300 K": -364, "600 K": -173, "900 K": -81}}, "undoped_conductivity_over_relaxation_time_1e18_per_ohm_m_s": {"300 K": 0.0052, "600 K": 0.19, "900 K": 0.78}, "undoped_conductivity_over_relaxation_time_by_axis_1e18_per_ohm_m_s": {"a": {"300 K": 0.0048, "600 K": 0.18, "900 K": 0.76}, "c": {"300 K": 0.006, "600 K": 0.21, "900 K": 0.83}}, "undoped_carriers_of_each_sign_per_cm3": {"300 K": 1.2e+16, "600 K": 6.8e+17, "900 K": 5.1e+18}, "fermi_level_above_the_conduction_band_bottom_eV": {"300 K": [0.04, 0.18, 0.33, null], "600 K": [-0.01, 0.13, 0.3, null], "900 K": [-0.01, 0.05, 0.25, null]}, "conductivity_mass_in_electron_masses": {"300 K": [0.082, 0.13, 0.31, null], "600 K": [0.13, 0.18, 0.36, null], "900 K": [0.25, 0.27, 0.44, null]}, "seebeck_mass_in_electron_masses": {"300 K": [0.065, 0.11, 0.47, null], "600 K": [0.1, 0.16, 0.46, null], "900 K": [0.23, 0.27, 0.5, null]}, "highest_power_factor_over_relaxation_time_1e10_W_per_m_K2_s": {"300 K": 3.7, "600 K": 11, "900 K": 20}, "doping_at_that_power_factor_per_cm3": {"300 K": 1e+20, "600 K": 2e+20, "900 K": 3e+20}, "seebeck_coefficient_at_that_power_factor_microvolt_per_K": {"300 K": -63, "600 K": -99, "900 K": -121}, "with_a_coefficient_of_at_least_100_microvolt_per_K": {"highest_power_factor_over_relaxation_time_1e10_W_per_m_K2_s": {"300 K": 0.86, "600 K": 11}, "doping_at_that_power_factor_per_cm3": {"300 K": 2e+18, "600 K": 2e+20}, "seebeck_coefficient_at_that_power_factor_microvolt_per_K": {"300 K": -130, "600 K": -100}}, "gap_of_these_bands_eV": 0.27}, "ground_state": {"method": "r²SCAN", "program": "dft", "energy_above_hull_meV_per_atom": 15, "magnetic_order": "none"}, "notes_on_the_results": {"notes": ["HSE06's levels were calculated at every k-point. A rough fit to them, from r²SCAN's bands, served only to choose the first of those k-points.", "The bands have a gap of 0.27 eV, against an overlap of 0.08 eV in r²SCAN with spin–orbit coupling. HSE06 was made self-consistent on a thin k-mesh, which can widen a narrow gap by about 0.05 eV.", "Within 0.3 eV of their bottom, the conduction bands have minima at Γ (one valley) and at the zone-boundary point k = (0.5, 0.5, 0) (2 valleys, 0.25 eV higher). Here k is in the reciprocal axes of the conventional cell. Valleys with a barrier of under 15 meV between them count as one. Where two bands cross, the interpolation can make the crossing look like a valley.", "The sums count the calculated bands' states within 1.2 eV of the band edges, with BoltzTraP2's limit on the Fermi function's argument (fd._FD_XMAX) set to 60. For the second set, our script finds the mean squared velocity at each energy in bins of 0.005 meV, on up to eight randomly shifted k-meshes.", "BoltzTraP2 interpolated the bands from 141 k-points that symmetry leaves distinct, and misses further points near the edges by about 2 meV. As a check, the sums were repeated with those further points in the interpolation, and on a coarser mesh of the interpolated bands, each time with other random shifts. That changes the given tables of Seebeck coefficients and conductivities by 3% or less, with a coefficient's size taken as at least 86 μV/K and at most 500.", "If the real crystal has a gap, even HSE06 may leave it too narrow or closed, since the structure was relaxed without one, which can move the bonds that set it.", "The undoped crystal's own electrons and holes change the coefficient by 10 μV/K or more up to 10¹⁸ per cm³ at 600 K and up to 10¹⁹ at 900 K, and the second set's often at heavier doping and lower temperature too. Those values hang on the gap, and on giving electrons and holes the same relaxation time.", "A null Seebeck coefficient at one doping is where the Fermi level would lie over 0.5 eV beyond the gap, which wasn't calculated.", "The highest power factor is sought among the dopings of 10¹⁷ to 10²¹ per cm³ that give the coefficient the carriers' own sign, and leave the Fermi level within 0.5 eV of the gap. At 300 and 600 K its coefficient is under 100 μV/K in size, so the carriers' own conduction of heat would leave a poor thermoelectric."]}, "run_times": {"this_property": ["r²SCAN+SOC single point with band energies, 7 runs (8 atoms, 245 k-points): from 20 s (bands at 5 k-points) to 48 s (bands at 105 k-points) on 16 vCPUs (AMD EPYC), summing to 3.6 min.", "Gaussian-process model of a hybrid's correction to the bands, 5 runs: 1 to 2 s each on 4 vCPUs (AMD EPYC), summing to 7 s.", "HSE06+SOC single point with band energies, 8 runs (8 atoms, 16 k-points, light settings): from 1.7 min (bands at 2 k-points) to 34 min (bands at 97 k-points) on 16 vCPUs, summing to 87 min.", "BoltzTraP2, band interpolation and Boltzmann transport, 3 runs (8 atoms, 10 bands): from 19 s to 32 s (both of those: 141 irreducible k-points) on 4 vCPUs (AMD EPYC), summing to 73 s.", "BoltzTraP2, band interpolation and search for valleys (8 atoms, 10 bands, 141 irreducible k-points): 9 s on 4 vCPUs (AMD EPYC).", "Together these used 24 vCPU-hours."]}}